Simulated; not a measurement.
{"property": "how strain changes a hop's barrier", "host": "zinc-blende GaSb", "formula": "GaSb", "defect": "an interstitial Li", "symbol": "Li_i", "method": "Plane-wave PAW DFT, in a supercell of 256 sites with one k-point away from Γ, Gaussian smearing of 0.01 eV and no symmetry, at 0 K and without vibrations, dispersion or spin–orbit coupling. The starts are the lowest form and the highest saddle of the lowest path for long-range travel that a search with elastic bands had found in r²SCAN, without strain and with an older build. r²SCAN relaxed the atoms to 0.005 eV/Å without strain, and to 0.01 at each strain of the series. The saddle, to twice those forces, came from a minimum-mode search that tested its curvature and order once but not its ends, and was mostly followed by relaxations across that mode and our own Newton steps along it. HSE06 and PBEsol each moved the atoms again, without strain. Each method has its own lattice and elastic constants, and its cutoff's middle is 450 eV in r²SCAN, 390 eV in HSE06 and 390 eV in PBEsol. Each relaxed cell was searched for lower electronic states. A strained one starts from the unstrained structure and magnetic order, so another form may come lower under strain. Dipoles come from the stress less the perfect supercell's, averaged over the defect's own symmetry. Charged formation energies have Kumagai and Oba's correction, with r²SCAN's static permittivity and its slope in the strain. Their dipoles take the band edge's own slope, in place of the program's estimated offset. A barrier is a plain difference of energies.", "known_error": "This kind missed its check against measurements. The main methods missed five measured migration volumes, all small, by 93% of their mean size on average. Only one was in a host with a gap, germanium, where r²SCAN has the right sign but over twice the size. No saddle's anisotropy was checked. A migration volume can depend on the supercell's size, mostly in oxides and Ge. In r²SCAN a larger supercell changed 13 of 77 migration volumes by over 10% and 0.5 Å³, with a median of 19% among those. Ten of them were among the 32 in oxides, and two among the five in Ge.", "definitions": "Strain and stress are positive in tension. The conventional cell's a lies along x and its b in the plane of x and y, and tensors are listed as xx, yy, zz, yz, xz and xy. The elastic dipole is minus the formation energy's slope in the strain, with the atoms' chemical potentials fixed. The relaxation volume is that energy's slope in the pressure, where 1 Å³ is 6.24 meV/GPa. It's the crystal's change of volume at a fixed number of sites. An atom's listed neighbours are only its nearest, and may leave out bonds that are over about a tenth longer. A charged defect's values depend on where its electrons go, and have the Fermi level tied to the valence band's top unless they name the conduction band. Where a strain splits either edge, dipoles and slopes take its mean. The barrier is the saddle's energy over the lowest form's, which needn't lie beside it, and leaves out the defect's formation. The migration dipole is the saddle's less the mean over the lowest form's orientations, and a positive migration volume means that pressure raises the barrier. Under biaxial strain the crystal is a film on the named plane with a free face, and under uniaxial stress a bar along the named direction with free sides, both by linear elasticity. Slopes are for the printed orientation under each equivalent plane or direction. The series takes at each sign the one that lowers the energy most, as if the defect could turn, and does so for the form and the saddle separately, so it gives the easiest copy of this hop, which needn't be enough for long-range travel. The barrier's slopes hold only while a strain splits the lowest form's orientations by less than kT.", "notes": ["Another form lay within 0.15 eV of the lowest, and could fall below it under strain.", "This charge needn't be the stable one at a given Fermi level."], "host_crystal": {"space_group": "F-43m", "a_b_c_Å": {"r²SCAN": [6.132, 6.132, 6.132], "HSE06": [6.141, 6.141, 6.141], "PBEsol": [6.111, 6.111, 6.111]}, "volume_per_atom_Å3": {"r²SCAN": 28.82, "HSE06": 28.94, "PBEsol": 28.53}, "bulk_modulus_GPa": {"r²SCAN": 54, "HSE06": 54, "PBEsol": 48}, "elastic_constants_in_r²SCAN_GPa": {"C11": 87, "C12": 37, "C44": 44}, "band_gap_eV": {"r²SCAN": 0.42, "HSE06": 0.73}, "gap_under_pressure_meV_per_GPa": {"r²SCAN": 141.1, "HSE06": 153.1}}, "lowest_form": {"charge": 1, "net_spin_μB": 0, "structure_in_r²SCAN": {"point_group_within_0.04_Å": "-43m", "in_words": "One Li lies between the sites, with 4 Ga at 2.74 to 2.75 Å and 6 Sb at 3.08 Å.", "nearest_atoms_Å": ["Li 0.00 0.00 0.00", "Ga -1.58 -1.58 -1.58", "Ga 1.58 1.58 -1.58", "Ga 1.58 -1.58 1.58", "Ga -1.58 1.58 1.58", "Sb 0.00 0.00 3.08", "Sb 0.00 0.00 -3.08", "Sb 0.00 -3.08 0.00", "Sb 3.08 0.00 0.00", "Sb -3.08 0.00 0.00", "Sb 0.00 3.08 0.00"]}, "Bader_charges_and_volumes_in_r²SCAN": "Li +0.88 e and 3.8 Å³; the perfect host's Ga +0.38 e and 20.9 Å³; the perfect host's Sb -0.38 e and 36.8 Å³", "elastic_dipole_eV": {"r²SCAN": [3.3, 3.3, 3.3, 0.0, 0.0, 0.0], "HSE06": [3.0, 3.0, 3.0, 0.0, 0.0, 0.0]}, "relaxation_volume_Å3": {"r²SCAN": 9.7, "HSE06": 9.0}, "relaxation_volume_with_the_Fermi_level_at_the_conduction_band_Å3": {"r²SCAN": 32.3, "HSE06": 33.5}}, "saddle": {"charge": 1, "net_spin_μB": 0, "structure_in_r²SCAN": {"point_group_within_0.04_Å": "3m", "in_words": "One Li lies between the sites, with 3 Sb at 2.63 Å and 3 Ga at 2.66 Å.", "nearest_atoms_Å": ["Li 0.00 0.00 0.00", "Sb 0.88 0.88 2.32", "Sb 0.88 -2.32 -0.88", "Sb -2.32 0.88 -0.88", "Ga -0.74 -0.74 -2.45", "Ga 2.45 -0.74 0.74", "Ga -0.74 2.45 0.74"]}, "Bader_charges_and_volumes_in_r²SCAN": "Li +0.86 e and 3.7 Å³", "elastic_dipole_eV": {"r²SCAN": [4.7, 4.7, 4.7, 0.5, 0.5, -0.5], "HSE06": [4.5, 4.5, 4.5, 0.5, 0.5, -0.5]}, "relaxation_volume_Å3": {"r²SCAN": 14.1, "HSE06": 13.3}, "relaxation_volume_with_the_Fermi_level_at_the_conduction_band_Å3": {"r²SCAN": 36.7, "HSE06": 37.8}}, "hop": {"largest_moves_between_its_ends": "Li by (-1.5, -1.5, 1.5) Å", "barrier_eV": {"r²SCAN": 0.4, "HSE06": 0.39, "PBEsol": 0.41}, "migration_dipole_eV": {"r²SCAN": [1.5, 1.5, 1.5, 0.5, 0.5, -0.5], "HSE06": [1.5, 1.5, 1.5, 0.5, 0.5, -0.5], "PBEsol": [1.3, 1.3, 1.3, 0.5, 0.5, -0.5]}, "migration_volume_Å3": {"r²SCAN": 4.4, "HSE06": 4.4, "PBEsol": 4.5}, "slopes_of_the_barrier": {"meV_per_%_of_biaxial_strain": {"(0 0 1), (0 1 0), (1 0 0)": {"r²SCAN": -17, "HSE06": -17, "PBEsol": -14}}, "meV_per_%_of_strain_under_uniaxial_stress": {"[1 1 0], [1 0 -1], [0 1 -1]": {"r²SCAN": -3, "HSE06": -3, "PBEsol": -1}, "[1 -1 0], [0 1 1], [1 0 1]": {"r²SCAN": -14, "HSE06": -14, "PBEsol": -12}}}, "classical_rates_with_an_assumed_prefactor_of_1e13_per_s": {"at_400_°C": {"log10_of_hops_per_s": {"r²SCAN": 10.0, "HSE06": 10.1, "PBEsol": 9.9}, "factor_at_1_GPa_of_pressure": {"r²SCAN": 0.63, "HSE06": 0.63, "PBEsol": 0.62}, "range_of_the_methods_in_decades": 0.1}}}, "agreement_of_the_methods": "Each of the defect's volumes and slopes has 2 to 3 methods. Of the 7 that aren't close to zero, they agree on every sign, and their range is a median 5% of the largest size.", "series_in_r²SCAN": {"hydrostatic_pressure": {"volume_change_%": [-1.5, 0.0, 1.5], "pressure_GPa": [0.83, 0.0, -0.77], "lowest_form": {"mean_distance_from_Li_to_its_4_nearest_Ga_Å": [2.731, 2.745, 2.759]}, "saddle": {"mean_distance_from_Li_to_its_3_nearest_Sb_Å": [2.619, 2.63, 2.641]}, "barrier_eV": [0.424, 0.402, 0.38]}, "biaxial_strain_on_(0 0 1)_unless_another_is_named": {"strain_%": [-2.0, -1.0, 0.0, 1.0, 2.0], "stress_GPa": [-1.99, -0.96, 0.0, 0.89, 1.71], "volume_change_per_unit_strain": 1.15, "lowest_form": {"mean_distance_from_Li_to_its_4_nearest_Ga_Å": [2.725, 2.735, 2.745, 2.755, 2.765]}, "saddle": {"mean_distance_from_Li_to_its_3_nearest_Sb_Å": [2.613, 2.621, 2.63, 2.638, 2.647]}, "barrier_eV": [0.436, 0.419, 0.402, 0.385, 0.369]}, "uniaxial_stress_along_[1 1 0]_unless_another_is_named": {"strain_%": [-1.0, 0.0, 1.0], "stress_GPa": [-0.92, 0.0, 0.87], "volume_change_per_unit_strain": 0.56, "lowest_form": {"mean_distance_from_Li_to_its_4_nearest_Ga_Å": [2.74, 2.745, 2.75]}, "saddle": {"direction": ["[1 1 0]", null, "[1 -1 0]"], "mean_distance_from_Li_to_its_3_nearest_Sb_Å": [2.629, 2.63, 2.637]}, "barrier_eV": [0.404, 0.402, 0.389]}}, "run_times": ["r²SCAN relaxation and search for lower states of the perfect supercell, in the DFT code (256 atoms): 336 s on 32 vCPUs (Intel Xeon).", "r²SCAN relaxation and search for lower states, in the DFT code (257 atoms): 724 s on 32 vCPUs (AMD EPYC 9755).", "r²SCAN relaxations and searches for lower states under strain of the perfect supercell, in the DFT code, 4 runs (256 atoms): 1,083 to 1,959 s each on 32 vCPUs (AMD EPYC 9755).", "r²SCAN relaxations and searches for lower states under strain, in the DFT code (257 atoms): 3,536 s on 32 vCPUs (Intel Xeon).", "r²SCAN saddle search and search for lower states, in the DFT code (257 atoms): 2,342 s on 32 vCPUs (AMD EPYC 9755).", "r²SCAN saddle searches and searches for lower states under strain, in the DFT code (257 atoms): 4,398 s on 32 vCPUs (Intel Xeon 6975P-C).", "HSE06 relaxation and search for lower states of the perfect supercell, in the DFT code (256 atoms): 101 s on one H100.", "HSE06 relaxation and search for lower states, in the DFT code (257 atoms): 106 s on one H100.", "HSE06 saddle search and search for lower states, in the DFT code (257 atoms): 107 s on one H100.", "PBEsol relaxation and search for lower states of the perfect supercell, in the DFT code (256 atoms): 371 s on 32 vCPUs (AMD EPYC 9755).", "PBEsol relaxation and search for lower states, in the DFT code (257 atoms): 359 s on 32 vCPUs (Intel Xeon 6975P-C).", "PBEsol saddle search and search for lower states, in the DFT code (257 atoms): 433 s on 32 vCPUs (AMD EPYC 9755)."]}